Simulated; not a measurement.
{"formula": "RbNaTl2Cl8", "space_group": "I-4", "property": "orbital make-up of the electronic states", "method": {"name": "r²SCAN+rVV10, with Löwdin's projections of the states", "program": "our DFT code", "known_error": "In our tests on 61 crystals, our DFT code and VASP agreed within 0.05 eV on a centre and 1 point on a share nine times in ten, but another choice of orbitals often changes a share by 10 to 60% of itself, and typically moves a centre by 0.1 eV, or by 0.3 for an early metal's d and 0.7 for a metal's p."}, "notes": ["Our DFT code projects the states on free atoms' orbitals, made orthogonal by Löwdin's method, and our own script averages over energy, so counts and shares are approximate.", "A shell's centre is the mean energy of the middle 80% of its filled states, over all its element's atoms, and its marks are the means around their 10% and 90% points. Its count includes its share of the bonds, so a formally empty shell has one too.", "Energies are from the valence-band top, and states are counted down to −17 eV. A shell may have gaps between its marks, so its centre is a mean and needn't be a level. Weight in a distant band can pull a mark far out, and the centre too.", "The shares of the highest filled and the lowest empty state are means over any states that are degenerate with them. Those within 0.3 eV can differ, since a flatter band nearby can outweigh that state.", "The rest of the states lies in shells that aren't named, such as most elements' outer s, or in no orbital, as between the atoms. Most metals' empty p shells aren't projected on, so their neighbours' counts and shares take in part of that weight.", "These states are calculated without spin–orbit coupling, which would split Rb 4p and Tl 6p.", "The remaining notes are on the crystal's structure and ground state.", "The gap of a halide in r²SCAN+rVV10 is typically 25 to 35% too narrow, by our tests."], "values": {"filled_shells": {"Rb 4p": {"electrons_per_atom": 6.0, "centre_eV": -7.9, "lower_mark_eV": -7.9, "upper_mark_eV": -7.9}, "Tl 6s": {"electrons_per_atom": 1.0, "centre_eV": -5.67, "lower_mark_eV": -13.4, "upper_mark_eV": -4.8}, "Tl 6p": {"electrons_per_atom": 1.3, "centre_eV": null, "lower_mark_eV": null, "upper_mark_eV": -1.6}, "Cl 3p": {"electrons_per_atom": 5.5, "centre_eV": -1.03, "lower_mark_eV": -2.8, "upper_mark_eV": -0.2}}, "shares_within_0.3_eV_of_the_valence_band_top_percent": {"Cl 3p": 98, "the rest": 1}, "shares_within_0.3_eV_of_the_conduction_band_bottom_percent": {"Cl 3p": 43, "Tl 6s": 40, "the rest": 17}, "shares_of_the_highest_filled_state_percent": {"Cl 3p": 99, "the rest": 1}, "shares_of_the_lowest_empty_state_percent": {"Cl 3p": 39, "Tl 6s": 39, "the rest": 22}}, "structure": {"cell": {"a": 6.801, "c": 14.957}, "sites": [["Rb", "2a", 0, 0, 0], ["Na", "2c", 0, 0.5, 0.25], ["Tl", "2b", 0, 0, 0.5], ["Tl", "2d", 0, 0.5, 0.75], ["Cl", "8g", 0.1655, 0.2473, 0.4065], ["Cl", "8g", 0.1857, 0.7543, 0.8316]], "relaxed_in": "r²SCAN+rVV10", "starting_structure": "a calculated one from the Alexandria database"}, "ground_state": {"method": "r²SCAN+rVV10", "program": "our DFT code", "energy_above_hull_meV_per_atom": 26, "magnetic_order": "none"}, "notes_on_the_results": {"notes": ["Part of Tl 6p lies far down, among the s bands, which pull its lower mark down to −13.8 eV, and can pull its centre too, which comes out at −5.90 eV, so neither is given as a value.", "The highest energy at which Rb 4p holds most of the states is −7.83 eV, and the next band begins 2.75 eV above that."]}, "run_times": {"this_property": ["Our DFT code, r²SCAN+rVV10 single point with density of states (12 atoms, 4×4×4 k-mesh, 9×9×9 k-mesh for the density of states): 59 s on 16 vCPUs (Intel Xeon)."]}}